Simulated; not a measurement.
{"fragment": "CH3O", "formula": "CH3O", "covered_by": "cymene*, 1 in the cell, or 0.6 a nm²", "abbreviations": {"cymene": "p-cymene, C10H14"}, "face": "Ru(0001)", "about": "Part of a network of reactions for the thermal atomic layer deposition of Ru on itself. The slab was cut from the crystal at rev-vdW-DF2's lattice (a = 2.711, c = 4.276 Å), and is 6.4 Å thick, with its lowest 50% of atoms held. In rev-vdW-DF2's tests of this slab with Cl, CO and an adatom, a finer k-mesh than the energies' moved an energy of adsorption by up to 0.01 eV (0.5%), a wider cell (where the site was the same) by 0.01 eV (0.6%), and more held layers by 0.07 eV (3.3%), where the percentages are of those energies' mean size.", "method": "Plane-wave PAW DFT in our DFT code. rev-vdW-DF2 made the structures and vibrations, from starts that learned potentials proposed, and r²SCAN+rVV10, optB88-vdW and RPBE are single points on those structures. optB88-vdW is close kin to rev-vdW-DF2, so their agreement shows little. RPBE has no dispersion, so it binds large fragments too weakly, to the slab and to each other. A star marks what is adsorbed. Energies are electronic, with no zero-point energy unless they say so. PET-MAD ran with D3 dispersion. The slab is Ru100, with its lowest 50 atoms held, in a cell of 1.59 nm² by 25 Å, with a dipole correction. Its k-mesh is 2×2 shifted for structures and 3×3 shifted for energies, which are extrapolated from a Gaussian smearing of 0.2 eV. Each energy had a search for lower electronic states. rev-vdW-DF2's also tested for a magnet, and the other methods have spin only where it found one. In a bond or a structure the slab's atoms are marked (s) and the layer's (l), and z is from the slab's highest atom under the layer alone. Atoms count as bonded within 1.22 times the sum of their covalent radii plus 0.1 Å, and hollows of different stacking aren't told apart. Wavenumbers are with the slab held still, so by the reduced mass the stretch of a bond to one of its atoms is too low, by up to about half where that atom is much the lighter. The layer is held still too, so the stretch of a heavy atom's bond to one of its light atoms can be several times too low. The layer's copies are spectators, and whatever the equation names is added to them. Every structure has that same count, which stay whole on the slab but are arranged anew, and its energy is taken against the layer alone, as its own search arranged it, which needn't be the lowest way. What is added can squeeze the spectators into the rest of a small cell, which can cost more than on a wide face at this coverage. Only a metal atom that is added, bare or in a complex, may bond to spectators, and not if one of its ligands is their like. Any other bond to one counts as another species, and so as another step. Whether such a layer would form, or last at a process's temperature, isn't tested here.", "the_layer_alone_in_rev-vdW-DF2": {"copies_by_their_bonds": {"C to 1 Ru (×5); H to 1 Ru": 1}}, "known_errors": ["Against 9 binding energies of H, O and small molecules on Ru, Rh and Ir, derived from measurements, the mean absolute error was 0.33 eV (29% of the mean size) in rev-vdW-DF2, 0.49 (43%) in r²SCAN+rVV10, 0.33 (29%) in optB88-vdW and 0.29 (25%) in RPBE. In rev-vdW-DF2, all of them were too strong. RPBE's error is mostly that of NH₃ and two alkanes, which it binds too weakly or not at all. In rev-vdW-DF2, 7 differences between them of over 0.2 eV (0.61 on average) were 25% off, and 100% had the right sign. So rev-vdW-DF2 missed our pass mark (0.2 eV and 25%, with differences under 50% off and 85% right in sign). Trends between faces are barely tested. No measured case had a halogen, a precursor or a large ligand, or was on Mo or a compound.", "That check is of clean faces. Among spectators only two values were checked, water's binding among O on Ru and CO's barrier to burning among O on Rh (with 0.44 of a layer, against the measured 0.5), and the mean absolute error was 0.18 eV (20% of the mean size) in rev-vdW-DF2, 0.33 (37%) in r²SCAN+rVV10, 0.18 (21%) in optB88-vdW and 0.27 (30%) in RPBE. These are too few for a pass.", "A lower arrangement may exist. A fragment that is no step's reactant has seldom had such a start.", "Of 161 random states and tops on covered faces, a search twice as long from another seed found one lower by over 0.1 eV for 29 (18%), by 1.12 eV at most, and only a higher one for 25. It found one for 1 of the 2 that had none.", "In 14 random cases with no spin in the narrower cells, VASP's r²SCAN+rVV10 gave the saddles' heights over their two ends within 0.008 eV of this program's on average (1.0% of their mean size), and 0.04 eV at worst."], "search": "The learned potential PET-MAD relaxed 73 starts, and then 32 changes to the lowest. Some were set aside, as it bonded to a spectator (6 starts); it broke up (2 starts). Another learned potential relaxed the lowest again. DFT relaxed 4 of the proposed structures.", "reaction": "CH4(g) + H2O(g) → CH3O* + 1.5 H2(g)", "its_energy_eV": {"covered": {"rev-vdW-DF2": 0.42, "r²SCAN+rVV10": 0.4, "optB88-vdW": 0.35, "RPBE": 1.28, "range": "0.93 eV, 152% of their mean size (0.07 eV without RPBE)", "signs": "agree"}, "clean": {"rev-vdW-DF2": 0.34, "r²SCAN+rVV10": 0.32, "optB88-vdW": 0.28, "RPBE": 1.18}}, "rise_from_the_clean_face_eV": {"rev-vdW-DF2": 0.08, "r²SCAN+rVV10": 0.08, "optB88-vdW": 0.07, "RPBE": 0.1, "range": "0.03 eV, of values near zero (0.01 eV without RPBE)", "signs": "agree"}, "in_rev-vdW-DF2": {"bonded": "O to 3 Ru", "bonded_on_the_clean_face": "O to 3 Ru", "bonds_to_the_slab_Å": {"O5–Ru(s)": [2.15, 2.15, 2.15]}, "own_bonds_Å": {"C1–H2": 1.1, "C1–H3": 1.1, "C1–H4": 1.1, "C1–O5": 1.44}, "bader_charge_e": -0.49, "bader_charges_e": {"C1": 0.47, "H2": 0.03, "H3": 0.03, "H4": 0.03, "O5": -1.03}, "work_function_eV": {"the_layer_alone": 4.25, "with_it": 3.98}, "wavenumbers_cm-1": "88 93 157 288 315 319 971 1121 1122 1396 1424 1426 2921 3003 3006", "to_the_nearest_spectators_Å": ["H4–H(l) 4.14"], "structure_Å": "C1 0.00 0.00 2.85; H2 0.90 0.52 3.20; H3 0.00 -1.04 3.21; H4 -0.90 0.52 3.20; O5 0.00 0.00 1.41; Ru(s) -1.37 -0.80 -0.03; Ru(s) 1.38 -0.80 -0.03; Ru(s) 0.00 1.58 -0.03; H(l) -4.61 -1.08 2.29"}, "notes": ["Some of the clean face's values are from a cell of another width."], "run_times": ["a search for a fragment's layers with the learned potential PET-MAD (244 atoms): 3,726 s on 16 vCPUs (AMD EPYC).", "anneals by molecular dynamics, and relaxations with a learned potential, and not DFT (124 atoms): 136 s on one shared H100.", "relaxations with a learned potential, and not DFT, 2 runs (124 to 129 atoms): 2 s each on one shared H100.", "rev-vdW-DF2 relaxation of a slab in our DFT code, 9 runs (124 to 129 atoms): 252 to 696 s each on 16 vCPUs (AMD EPYC).", "a run of our DFT code that needed more memory (124 atoms): 637 s on 16 vCPUs (AMD EPYC).", "rev-vdW-DF2 single point on a slab in our DFT code, with a search for lower electronic states (124 atoms): 344 s on 32 vCPUs (AMD EPYC).", "a search for a fragment's poses with the learned potential PET-MAD (105 atoms): 223 s on 16 vCPUs (Intel Xeon).", "a search for a fragment's poses among spectators with the learned potential PET-MAD (129 atoms): 481 s on 16 vCPUs (AMD EPYC).", "r²SCAN+rVV10 single point on a slab in our DFT code, with a search for lower electronic states, 2 runs (124 to 129 atoms): 345 to 1,205 s each on 16 vCPUs (AMD EPYC, Intel Xeon).", "optB88-vdW single point on a slab in our DFT code, with a search for lower electronic states, 2 runs (124 to 129 atoms): 95 to 328 s each on 16 vCPUs (AMD EPYC, Intel Xeon).", "RPBE single point on a slab in our DFT code, with a search for lower electronic states, 2 runs (124 to 129 atoms): 77 to 102 s each on 16 vCPUs (AMD EPYC, Intel Xeon).", "rev-vdW-DF2 single point on a slab in our DFT code, with a search for lower electronic states, 2 runs (124 to 129 atoms): 85 to 866 s each on 16 vCPUs (AMD EPYC).", "rev-vdW-DF2 force constants of an adsorbate by finite differences in our DFT code (129 atoms): 958 s on 16 vCPUs (AMD EPYC)."]}